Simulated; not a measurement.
{"formula": "LuFeH5", "space_group": "Cmcm", "property": "electric field gradients and quadrupole couplings", "method": {"name": "r²SCAN", "program": "dft", "known_error": "In our tests on 74 crystals, 83 quadrupole couplings of various elements lay typically 10% from the measured ones, and within 25% four times in five, though small ones can be far off."}, "notes": ["The gradients are for atoms at rest. Vzz is the tensor's principal value of largest size. A coupling is the size of eQVzz/h, for the isotope's tabulated quadrupole moment Q (Stone, IAEA, INDC(NDS)-0833, 2021). A site's number counts its element's sites in the structure's order.", "Spin–orbit coupling is left out, which can move the gradients at and beside Lu. In our tests it moved some heavy elements' by next to nothing, and Bi's in Bi₂Se₃ by over half.", "Our tests had no ²H.", "The remaining notes are on the crystal's structure and ground state.", "The gap in r²SCAN is typically 20 to 30% too narrow, by our tests."], "caution": "Some of these results are doubtful; see the notes after them.", "structure": {"cell": {"a": 4.489, "b": 7.885, "c": 5.792}, "sites": [["Lu", "4c", 0, 0.3318, 0.25], ["Fe", "4a", 0, 0, 0], ["H", "4c", 0, 0.8986, 0.25], ["H", "16h", 0.2471, 0.3755, 0.5659]], "relaxed_in": "r²SCAN", "starting_structure": "a guess, made by putting other elements into another crystal's structure, and relaxing or resizing it with learned potentials"}, "values": {"sites": {"Lu": {"Vzz_1e21_V_per_m2": -8.94, "asymmetry": 0.86, "isotope": "175Lu", "quadrupole_coupling_size_MHz": 755, "highest_NQR_line_MHz": 149}, "Fe": {"Vzz_1e21_V_per_m2": 8.89, "asymmetry": 0.34}, "H1": {"Vzz_1e21_V_per_m2": 0.65, "asymmetry": 0.18, "Vzz_axis": "along c", "isotope": "2H", "quadrupole_coupling_size_MHz": 0.045, "highest_NQR_line_MHz": 0.036}, "H2": {"Vzz_1e21_V_per_m2": 0.97, "asymmetry": 0.5, "Vzz_axis": "towards a neighbouring Fe", "isotope": "2H", "quadrupole_coupling_size_MHz": 0.067, "highest_NQR_line_MHz": 0.059}}}, "ground_state": {"method": "r²SCAN", "program": "dft", "energy_above_hull_meV_per_atom": 0, "magnetic_order": "none"}, "notes_on_the_results": {"notes": ["Where the asymmetry is near 1, Vzz's sign and axis say little."]}, "run_times": {"this_property": ["r²SCAN single point with electric field gradients (14 atoms, 400 k-points): 23 s on 4 vCPUs (Intel Xeon)."]}}